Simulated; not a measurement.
{"formula": "ScNb3Ru4", "space_group": "Pmmm", "property": "plasma frequency and Fermi velocity", "method": {"name": "r²SCAN", "program": "The DFT code and BoltzTraP2 26.3.1", "known_error": "In our tests on 28 metals, its plasma frequencies missed the measured ones by 13% in the median and were mostly too high, most of all in the magnets Fe and FeSn, at 1.7 and 2.6 times the measured."}, "notes": ["BoltzTraP2 interpolated the bands from 1866 irreducible k-points. The sums over the Fermi surface are at 300 K, without spin–orbit coupling. The plasma frequency is Drude's, unscreened. All electrons are taken to have one mean free path λ, which isn't calculated. Correlations that make electrons heavier are left out.", "These are the figures of the magnetic order that is given, and can change much with that order."], "caution": "The crystal's structure or ground state is in some doubt; see the notes after the results.", "structure": {"cell": {"a": 3.154, "b": 4.495, "c": 8.952}, "sites": [["Sc", "1a", 0, 0, 0], ["Nb", "1c", 0, 0, 0.5], ["Nb", "2r", 0, 0.5, 0.2496], ["Ru", "1f", 0.5, 0.5, 0], ["Ru", "1h", 0.5, 0.5, 0.5], ["Ru", "2s", 0.5, 0, 0.2551]], "relaxed_in": "r²SCAN", "starting_structure": "a calculated one from the Alexandria database"}, "values": {"plasma_frequency_eV": 4.39, "rms_fermi_velocity_1e5_m_per_s": 3.71, "resistivity_times_mean_free_path_1e-16_ohm_m2": 11.0, "lowest_plasma_frequency_eV": 3.23, "highest_plasma_frequency_eV": 5.05, "resistivity_times_mean_free_path_along_best_axis_1e-16_ohm_m2": 8.26, "resistivity_times_mean_free_path_along_worst_axis_1e-16_ohm_m2": 19.9, "spin_polarisation_of_current_percent": -5}, "ground_state": {"method": "r²SCAN", "program": "dft", "energy_above_hull_meV_per_atom": 52, "magnetic_order": "ferromagnetic", "kind_of_order_is_decided_in_this_method": false}, "notes_on_the_results": {"notes": ["The plasma frequency is 5.05 eV along a, 4.67 along b and 3.23 along c, with a root mean square of 4.39.", "The resistivity times λ is 8.26 × 10⁻¹⁶ Ω m² along a, 9.89 along b and 19.9 along c, with a harmonic mean of 11.0.", "The mean plasma frequency is 3.02 eV for the majority spin and 3.18 eV for the minority spin, which add in squares. In these sums the two spins have 0.61 and 0.24 states per eV and atom, with root-mean-square velocities of 3.01 and 5.08 × 10⁵ m/s. With one relaxation time, the current's spin polarisation is 5%, in favour of the minority spin.", "The remaining notes are on the crystal's structure and ground state.", "The magnetic order is undecided, since the lowest states are too close to rank with confidence. DFT often gives a metal weak moments that the real one lacks, so this one's may not be real."]}, "run_times": {"this_property": ["r²SCAN single point with band energies, 10 runs (8 atoms, 704 k-points, spin-polarised): from 21 s (bands at 352 k-points) to 34 s (bands at 622 k-points) on 16 vCPUs (AMD EPYC), summing to 4.5 min.", "BoltzTraP2, band interpolation and Boltzmann transport, 4 runs (8 atoms): from 14 s (23 bands, 115 irreducible k-points) to 42 s (24 bands, 1,866 irreducible k-points) on 4 vCPUs (AMD EPYC), summing to 86 s.", "Together these used 77 vCPU-minutes."]}}